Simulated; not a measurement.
{"material": "amorphous SiO₂/largely crystalline HfO₂ with an oxide layer of 75% B and 25% Tm", "family": "dipole layers between amorphous silica and largely crystalline hafnia", "design": {"dopant": "Tm", "codopant": "B", "share": 75}, "added_cations_1e14_per_cm2": {"B": 5.44, "Tm": 1.81}, "method": "Learned potentials made this structure. NEP89 quenched the two films, and PET-MAD relaxed them, and then, with every mass set to 25 u, melted the middle of the stack at 5000 K, held it at 3200 K for 4.5 ps, cooled it to 1400 K in 9 ps and then to 100 K, and relaxed it. r²SCAN in our DFT code at 500 eV (PAW, Γ point, dipole correction) then relaxed it for up to 12 steps, towards 0.12 eV/Å. Atoms tagged 0 stayed where the potentials put them, and those tagged 2 moved as one body. The undoped stacks' and crystalline oxides' values were calculated beforehand in our DFT code, with the same PAW files. A threshold shift is the vacuum step of a blank, which is the same stack with a layer of HfO₂, less this stack's. The learned potential is poor for open 4f shells, so it melted Lu in place of Tm, and only the DFT relaxation tells the two apart. There Tm is trivalent, with its 4f electrons held in the core, so their levels are left out of the gap.", "check_against_measurements": "This method missed its check: for six elements, differences between mean shifts were 0.32 V off, where 0.25 was allowed and predicting no change gives 0.44. That supports a large change's direction, and not its size. The other quantities are unchecked. No measured shift was compared for B. No measured shift was compared for Tm.", "limits": "There is no silicon channel, gate metal or fixed charge, and the layer was put at the interface by hand. The potentials have no explicit long-range electrostatics. PET-MAD's energies favour large dipoles more than r²SCAN's do, so it probably exaggerates differences between layers. The slab's free faces can set its gap. The melt's height is fixed by an assumed volume for each oxide, which the added thickness mostly repeats.", "note": "This is one small glass. Its step scatters from glass to glass by 0.6 to 1.2 V, depending on the layer, so only the mean of many is a prediction. A state's shares are as our DFT code divides it among the atoms, and another division would give other shares.", "caution": "Some of these results are doubtful; see the notes after them.", "zero_of_the_shifts": "The blank only adds HfO₂ to HfO₂, which should shift nothing, yet its vacuum step lies 0.26 ± 0.05 V from that of the stack with no layer, for an unknown cause. So the zero of these shifts is unsure by about that much, and those from the blank were mostly more negative than the measured ones. This layer's mean shift is negative from the blank and positive from the stack with no layer, so the calculation doesn't show which way it moves a threshold.", "threshold_shift_of_all_cells_V": {"mean": -0.228, "standard_error": 0.086, "cells": 127, "mean_from_the_stack_with_no_layer": 0.036}, "r2SCAN": {"vacuum_step_hafnia_less_silica_eV": -0.586, "slab_gap_eV": 3.605, "highest_filled_state_shares": {"O": 0.95, "Si": 0.0, "Hf": 0.05, "B": 0.0, "Tm": 0.0}, "lowest_empty_state_shares": {"O": 0.39, "Si": 0.0, "Hf": 0.61, "B": 0.0, "Tm": 0.0}, "threshold_shift_V": -1.11, "largest_force_left_eV_per_angstrom": 0.09, "dopants": {"B": {"effective_coordination_number": 3.1, "oxygen_bond_angstrom": 1.384, "share_of_its_oxygens_on_Si": 0.17, "share_of_its_oxygens_on_Hf": 0.83}, "Tm": {"effective_coordination_number": 4.96, "oxygen_bond_angstrom": 2.19, "share_of_its_oxygens_on_Si": 0.36, "share_of_its_oxygens_on_Hf": 0.55}}, "Si_O_Si_bridges": 45, "oxygens_on_one_Si": 6, "O_O_bonds": 0}, "structure_from_the_learned_potentials": {"cell_angstrom": [10.5, 10.5, 29.0], "elements": "O O O O O Si Si O O O O O O O Si O O Si O O O Si Si Si Si O O Si O O O Si O Si O O O O O O O Si O O O Si O Si O O Si Si O O Si O Si O O Si Si O O O Si O Si O O Si O Si O O O O Hf Hf O Hf Hf O O O O O O O O Hf O O Hf Hf O Hf O Hf Hf O O O Hf O Hf Hf O Hf O Hf O O O O Hf O Hf Hf O Hf O Hf O Hf O O O O O O O O O O O O O O O Hf Hf Hf O O O B O O B Tm O O O O O Tm O O O B O B B B", "tags": "00010000110000011110000101110100111110010010011010111110110100111001111021121221221111122221212221111121122211212212122211121112221211222121211211111111111111111111", "positions_angstrom": [[8.595, 2.858, 5.356], [7.49, 2.323, 7.666], [4.572, 2.184, 7.95], [5.574, 6.347, 11.375], [8.938, 7.068, 8.607], [7.246, 3.088, 6.257], [4.482, 1.883, 6.361], [7.182, 4.684, 6.539], [7.749, 0.641, 11.736], [3.946, 0.277, 9.935], [0.291, 10.341, 8.02], [3.583, 8.041, 5.904], [9.866, 8.601, 6.314], [5.073, 6.066, 6.468], [10.054, 2.414, 5.958], [9.879, 4.426, 11.761], [1.807, 4.238, 11.874], [4.475, 1.764, 9.557], [3.366, 2.625, 10.408], [5.875, 2.416, 5.677], [7.478, 7.368, 6.506], [3.532, 6.531, 6.508], [8.811, 2.454, 8.588], [5.662, 7.929, 10.982], [6.568, 6.095, 7.043], [8.726, 3.769, 9.478], [2.224, 8.858, 10.796], [3.05, 3.219, 11.877], [2.935, 6.519, 8.028], [3.529, 5.232, 10.048], [10.207, 0.818, 5.62], [3.209, 9.513, 6.492], [4.283, 4.256, 12.32], [8.754, 9.899, 11.979], [7.884, 8.749, 12.753], [1.65, 8.583, 13.45], [9.069, 1.177, 9.485], [2.65, 5.409, 5.694], [6.499, 6.269, 8.664], [5.949, 1.919, 10.205], [4.184, 0.282, 6.116], [2.167, 3.931, 6.235], [0.938, 5.467, 9.726], [8.343, 9.506, 8.133], [10.048, 2.59, 7.568], [7.699, 6.799, 9.616], [2.878, 2.221, 13.121], [9.527, 10.202, 9.03], [8.051, 5.813, 10.812], [0.786, 3.398, 5.532], [4.133, 5.666, 11.489], [1.958, 7.794, 12.039], [9.564, 9.534, 10.562], [4.541, 8.205, 9.882], [0.682, 5.244, 11.322], [2.064, 4.099, 7.87], [3.39, 9.296, 9.68], [3.217, 6.794, 12.203], [1.741, 9.798, 5.896], [8.485, 4.279, 10.981], [8.673, 8.107, 7.338], [3.147, 9.31, 8.094], [9.848, 10.201, 13.166], [5.402, 8.821, 12.293], [6.458, 8.656, 13.534], [3.262, 2.797, 5.831], [2.335, 5.307, 8.94], [7.107, 8.147, 10.293], [5.654, 1.813, 12.864], [6.69, 1.871, 11.673], [7.522, 3.286, 11.772], [0.245, 10.005, 6.43], [4.067, 2.773, 23.577], [1.386, 4.868, 18.043], [7.725, 2.025, 19.6], [1.625, 2.772, 23.638], [3.06, 10.034, 19.586], [2.775, 4.522, 23.212], [9.275, 8.022, 21.624], [2.082, 2.747, 17.479], [0.186, 6.271, 22.114], [9.316, 9.777, 23.574], [5.029, 9.672, 19.813], [5.897, 6.546, 19.859], [6.142, 5.123, 17.247], [2.683, 1.122, 18.514], [3.596, 10.217, 14.421], [9.315, 2.776, 23.576], [6.874, 2.774, 23.631], [2.774, 1.022, 23.211], [6.555, 1.024, 21.813], [8.426, 4.586, 18.774], [8.021, 4.524, 23.205], [10.258, 4.409, 19.261], [1.625, 9.77, 23.637], [0.188, 2.774, 22.108], [9.277, 1.03, 21.62], [9.907, 1.804, 16.079], [9.763, 8.117, 19.537], [8.171, 9.605, 19.722], [5.632, 3.017, 19.617], [6.78, 8.907, 17.228], [2.774, 8.021, 23.214], [8.206, 7.323, 18.547], [6.592, 8.449, 19.199], [5.436, 6.274, 22.104], [6.55, 4.524, 21.814], [8.021, 8.023, 23.206], [4.598, 5.054, 15.041], [6.532, 4.814, 19.101], [4.027, 1.024, 21.626], [1.527, 2.015, 15.741], [6.874, 6.274, 23.629], [4.068, 9.776, 23.583], [8.766, 7.974, 16.563], [4.026, 8.028, 21.627], [6.945, 0.306, 16.43], [8.024, 1.024, 23.203], [1.303, 1.023, 21.822], [0.19, 9.772, 22.107], [5.103, 1.152, 15.608], [1.917, 6.88, 17.486], [0.063, 2.608, 20.076], [5.437, 2.774, 22.105], [3.64, 3.636, 16.588], [3.616, 6.014, 17.013], [0.006, 2.727, 17.726], [1.301, 4.524, 21.826], [1.627, 6.271, 23.644], [4.07, 6.274, 23.58], [0.313, 9.871, 19.925], [6.875, 9.775, 23.632], [8.409, 6.266, 15.857], [5.997, 9.849, 14.585], [9.272, 4.53, 21.621], [4.023, 4.528, 21.624], [9.316, 6.273, 23.585], [6.32, 7.279, 14.317], [1.303, 8.018, 21.825], [9.336, 0.961, 19.45], [5.436, 9.775, 22.108], [6.599, 5.64, 15.396], [7.862, 1.733, 15.272], [6.552, 8.025, 21.815], [1.728, 7.294, 15.523], [4.802, 0.074, 14.793], [9.345, 3.413, 14.934], [2.626, 8.442, 18.562], [6.47, 2.024, 19.071], [1.806, 0.576, 14.027], [6.157, 1.242, 18.017], [0.017, 7.904, 17.623], [8.433, 9.584, 15.28], [8.852, 0.628, 17.461], [0.118, 0.072, 15.279], [4.784, 2.933, 14.373], [10.213, 8.285, 14.788], [0.697, 6.767, 11.898], [6.941, 3.816, 14.578], [9.707, 9.695, 14.574], [0.116, 6.326, 19.978], [8.053, 3.045, 14.851], [1.046, 7.994, 14.619], [3.964, 4.946, 16.265]]}, "structure_after_r2SCAN": {"cell_angstrom": [10.5, 10.5, 29.0], "elements": "O O O O O Si Si O O O O O O O Si O O Si O O O Si Si Si Si O O Si O O O Si O Si O O O O O O O Si O O O Si O Si O O Si Si O O Si O Si O O Si Si O O O Si O Si O O Si O Si O O O O Hf Hf O Hf Hf O O O O O O O O Hf O O Hf Hf O Hf O Hf Hf O O O Hf O Hf Hf O Hf O Hf O O O O Hf O Hf Hf O Hf O Hf O Hf O O O O O O O O O O O O O O O Hf Hf Hf O O O B O O B Tm O O O O O Tm O O O B O B B B", "tags": "00010000110000011110000101110100111110010010011010111110110100111001111021121221221111122221212221111121122211212212122211121112221211222121211211111111111111111111", "positions_angstrom": [[8.595, 2.858, 5.356], [7.49, 2.323, 7.666], [4.572, 2.184, 7.95], [5.672, 6.452, 11.328], [8.938, 7.068, 8.607], [7.246, 3.088, 6.257], [4.482, 1.883, 6.361], [7.182, 4.684, 6.539], [7.848, 0.613, 11.712], [3.886, 0.36, 9.936], [0.291, 10.341, 8.02], [3.583, 8.041, 5.904], [9.866, 8.601, 6.314], [5.073, 6.066, 6.468], [10.054, 2.414, 5.958], [9.959, 4.475, 11.767], [1.916, 4.293, 11.938], [4.525, 1.799, 9.562], [3.478, 2.724, 10.415], [5.875, 2.416, 5.677], [7.478, 7.368, 6.506], [3.532, 6.531, 6.508], [8.811, 2.454, 8.588], [5.77, 8.049, 11.016], [6.568, 6.095, 7.043], [8.806, 3.791, 9.451], [2.243, 8.862, 10.696], [3.209, 3.327, 11.889], [2.935, 6.519, 8.028], [3.582, 5.266, 10.009], [10.207, 0.818, 5.62], [3.209, 9.513, 6.492], [4.438, 4.374, 12.275], [8.918, 9.918, 11.938], [8.104, 8.749, 12.72], [2.013, 8.758, 13.352], [9.051, 1.172, 9.477], [2.65, 5.409, 5.694], [6.499, 6.269, 8.664], [6.018, 1.87, 10.188], [4.184, 0.282, 6.116], [2.167, 3.931, 6.235], [0.987, 5.499, 9.79], [8.343, 9.506, 8.133], [10.048, 2.59, 7.568], [7.704, 6.801, 9.619], [3.161, 2.332, 13.129], [9.527, 10.202, 9.03], [8.09, 5.813, 10.805], [0.786, 3.398, 5.532], [4.246, 5.749, 11.408], [2.076, 7.862, 11.983], [9.662, 9.518, 10.51], [4.652, 8.371, 9.926], [0.779, 5.299, 11.4], [2.064, 4.099, 7.87], [3.427, 9.356, 9.66], [3.33, 6.866, 12.117], [1.741, 9.798, 5.896], [8.582, 4.297, 10.958], [8.673, 8.107, 7.338], [3.147, 9.31, 8.094], [10.091, 10.25, 12.998], [5.592, 8.913, 12.358], [6.714, 8.777, 13.557], [3.262, 2.797, 5.831], [2.335, 5.307, 8.94], [7.195, 8.19, 10.276], [5.801, 1.856, 12.855], [6.805, 1.852, 11.644], [7.646, 3.258, 11.714], [0.245, 10.005, 6.43], [4.973, 3.319, 23.412], [1.88, 5.188, 17.835], [8.57, 2.494, 19.406], [2.531, 3.318, 23.473], [3.794, 10.317, 19.428], [3.68, 5.068, 23.047], [10.181, 8.567, 21.458], [2.584, 2.986, 17.449], [1.092, 6.817, 21.948], [10.221, 10.323, 23.408], [5.808, 10.132, 19.648], [6.659, 7.019, 19.769], [6.692, 5.379, 17.221], [3.36, 1.41, 18.396], [4.049, 10.296, 14.743], [10.221, 3.322, 23.411], [7.779, 3.32, 23.465], [3.679, 1.567, 23.046], [7.46, 1.57, 21.647], [9.104, 5.076, 18.679], [8.926, 5.069, 23.04], [10.92, 4.955, 19.231], [2.531, 10.316, 23.471], [1.094, 3.319, 21.942], [10.183, 1.576, 21.455], [10.457, 2.064, 15.919], [10.582, 8.665, 19.364], [9.022, 10.099, 19.581], [6.454, 3.413, 19.597], [7.413, 9.245, 17.209], [3.68, 8.566, 23.048], [8.978, 7.753, 18.543], [7.394, 8.908, 19.185], [6.342, 6.82, 21.938], [7.456, 5.07, 21.648], [8.927, 8.569, 23.04], [5.122, 5.263, 14.953], [7.224, 5.247, 19.056], [4.933, 1.57, 21.461], [2.058, 2.155, 15.73], [7.78, 6.82, 23.464], [4.973, 10.322, 23.418], [9.322, 8.268, 16.505], [4.931, 8.574, 21.461], [7.539, 0.606, 16.345], [8.93, 1.57, 23.038], [2.208, 1.569, 21.657], [1.095, 10.317, 21.942], [5.62, 1.382, 15.622], [2.488, 7.182, 17.375], [1.001, 3.169, 19.905], [6.342, 3.319, 21.939], [4.066, 3.903, 16.464], [4.16, 6.291, 16.892], [0.524, 2.842, 17.677], [2.206, 5.07, 21.661], [2.533, 6.817, 23.479], [4.976, 6.82, 23.415], [1.198, 10.386, 19.754], [7.781, 10.32, 23.466], [8.89, 6.564, 15.818], [6.44, 10.054, 14.556], [10.178, 5.076, 21.456], [4.929, 5.074, 21.458], [10.221, 6.819, 23.42], [6.602, 7.456, 14.408], [2.208, 8.564, 21.659], [10.188, 1.481, 19.225], [6.342, 10.32, 21.942], [7.13, 5.82, 15.367], [8.425, 1.895, 15.023], [7.458, 8.571, 21.649], [2.204, 7.46, 15.394], [5.277, 0.25, 14.912], [9.767, 3.731, 14.943], [3.322, 8.754, 18.408], [7.282, 2.456, 18.961], [2.356, 0.621, 14.031], [6.908, 1.711, 17.908], [0.68, 8.346, 17.435], [8.873, 9.796, 15.179], [9.467, 0.9, 17.288], [0.51, 0.337, 15.007], [5.158, 3.139, 14.377], [10.654, 8.494, 14.734], [0.809, 6.828, 11.979], [7.368, 3.972, 14.52], [10.086, 9.898, 14.413], [0.996, 6.865, 19.792], [8.516, 3.252, 14.762], [1.464, 8.166, 14.554], [4.443, 5.205, 16.15]]}, "notes_on_the_results": {"known_limit": "Where our DFT code holds a lanthanide's 4f shell in the core, it uses pslibrary's PAW files with an added f projector. That projector was set by agreement with VASP, so a repeat in VASP isn't wholly independent. "}, "run_times": ["melt and quench of 2 cells with the learned potential PET-MAD, 64 runs (164 atoms): 2,099 to 4,952 s each on 4 vCPUs (AMD EPYC, Intel Xeon).", "r²SCAN relaxation in our DFT code, 128 runs (164 atoms): 104 to 811 s each on 16 vCPUs (AMD EPYC, Intel Xeon).", "HSE06 single point in our DFT code, 4 runs (164 atoms): 453 to 1,046 s each on 16 vCPUs (AMD EPYC, Intel Xeon)."]}